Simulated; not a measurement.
{"formula": "Ba2Rh", "space_group": "C2/m", "property": "relaxed structure and formation energy", "method": {"name": "r²SCAN+rVV10", "program": "dft", "known_error": "On layered crystals in our tests, it missed measured formation enthalpies by 0.08 eV per atom and volumes by 1.9% on average. Its competing phases and elements may have used any of our builds. Put on one zero, their energies agreed within 0.13 meV per atom in nine of ten, but about one magnetic run in fifty ended in another state."}, "notes": ["A learned potential took the relaxation's first steps, and DFT finished it. No distortion of lower symmetry was looked for, except any that an order of spins or orbitals brings, so the crystal may be unstable against one.", "The hull is built from a list of measured and predicted phases of these elements, in the same method. Most of those were relaxed by a learned potential and then loosely by DFT, which in a few left the potential's cell as it was.", "In our tests the cohesive energies of 22 transition metals missed by 0.4 eV per atom on average, and a compound carries its elements' errors in proportion.", "The states at the Fermi level are averaged over about 0.1 eV.", "A label such as Ba1 counts that element's sites, in the structure's order.", "The formation energy is relative to bcc Ba and fcc Rh."], "caution": "Some of these results are doubtful; see the notes after them.", "values": {"formation_energy_eV_per_atom": -0.171, "energy_above_hull_meV_per_atom": 19, "cohesive_energy_eV_per_atom": 3.6, "band_gap_eV": 0.0, "states_at_fermi_level_per_eV_per_atom": 0.66, "unenhanced_sommerfeld_coefficient_mJ_per_K2_per_mol_of_atoms": 1.56, "density_g_per_cm3": 5.43, "volume_Å3_per_atom": 38.51, "magnetic_order": "ferromagnetic", "kind_of_order_is_decided_in_this_method": false, "net_moment_μB_per_formula_unit": 0.15, "dimensions_of_bonding": 2, "is_polar": false, "nearest_neighbours_Å": {"Rh–Rh": 2.67, "Ba–Rh": 2.97}, "neighbours": {"Ba1": "4 Rh (2 at 2.97 and 2 at 3.43 Å, the nearest two 92° apart) and 1 Ba at 3.82 Å", "Ba2": "3 Rh (2 at 3.09 and 1 at 3.46 Å) and 3 Ba (1 at 3.82 and 2 at 3.96 Å)", "Rh": "1 Rh at 2.67 Å and 7 Ba at 2.97 to 3.46 Å"}, "lowest_mixture_of_other_formulas": [{"formula": "Ba3Rh", "space_group": "C2/m", "share_of_atoms": 0.762, "formation_energy_eV_per_atom": -0.191, "structure_is_by_analogy": true}, {"formula": "Ba2Rh3", "space_group": "Cmce", "share_of_atoms": 0.238, "formation_energy_eV_per_atom": -0.186, "structure_is_from": "OQMD"}], "energy_above_that_mixture_meV_per_atom": 19}, "structure": {"cell": {"a": 14.862, "b": 4.275, "c": 9.761, "beta": 131.83}, "sites": [["Ba", "4i", 0.0616, 0, 0.2536], ["Ba", "4i", 0.2989, 0, 0.2111], ["Rh", "4i", 0.4028, 0, 0.982]], "relaxed_in": "r²SCAN+rVV10", "before_relaxation": {"source": "a calculated one from the Alexandria database", "space_group": "C2/m", "cell": {"a": 15.096, "b": 4.344, "c": 8.627, "beta": 117.68}, "sites": [["Ba", "4i", 0.0205, 0, 0.245], ["Ba", "4i", 0.2653, 0, 0.2089], ["Rh", "4i", 0.4042, 0, 0.9764]]}}, "notes_on_the_results": {"notes": ["The crystal's relaxation moved far from the starting structure.", "The strongest bonds, judged by their lengths, form layers, and the shortest contact between those is Ba–Ba at 4.66 Å.", "Another structure of this formula, one built by analogy in space group Fm-3m, lies 5 meV per atom above the crystal, which counts as a tie, and its volume is about 10% smaller.", "The magnetic order is undecided, since no order with opposed spins was tried. DFT often gives a metal weak moments that the real one lacks, so this one's may not be real."]}, "run_times": {"relaxation_and_ground_state": ["The learned potential PET-MAD, first guess at the structure, which DFT may not use (6 atoms): 14 s on 4 vCPUs (AMD EPYC).", "r²SCAN+rVV10 single point, 2 runs (6 atoms): 16 s (160 k-points, light settings) and 18 s (48 k-points, spin-polarised) on 4 vCPUs (AMD EPYC).", "r²SCAN+rVV10 single point, 2 runs (6 atoms, 160 k-points, spin-polarised, light settings): 8 to 25 s each on 16 vCPUs.", "r²SCAN+rVV10 relaxation, 4 runs (6 atoms): from 13 s (160 k-points, 6 steps) to 46 s (375 k-points, spin-polarised, 6 steps) on 16 vCPUs (AMD EPYC), summing to 1.7 min.", "r²SCAN+rVV10 single point with band energies (6 atoms, 375 k-points, bands at 290 k-points, spin-polarised): 32 s on 16 vCPUs (AMD EPYC).", "Together these used 47 vCPU-minutes."]}}